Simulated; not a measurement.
{"formula": "La4BiTe3", "space_group": "R-3m", "property": "Bader charges", "method": {"name": "r²SCAN+rVV10, with Bader's analysis of the density", "program": "our DFT code", "known_error": "In our tests on over 100 crystals, our DFT code's and VASP's mean charges of an element differed by 0.01 e in the median, and by about 0.3 e at most, in perchlorates, where our DFT code's match a calculation with all the electrons."}, "notes": ["Sites are numbered by element in the order of the structure's list, and are given only where an element's atoms differ by 0.05 e or more.", "A Bader charge is not an oxidation state: in a salt it's usually smaller, and in an alloy it also counts how the atoms share the space.", "Our own script averages the atoms' charges, and gives any maximum of the density on a bond between two like atoms of a non-metal or metalloid to those atoms.", "Electrons between the atoms, as in an electride, count as an atom's unless the density has a maximum there.", "The values leave out spin–orbit coupling."], "values": {"mean_charges_e": {"La": 1.51, "Bi": -1.62, "Te": -1.48}, "charges_of_unlike_sites_e": {"Te1": -1.51, "Te2": -1.46}, "mean_basin_volumes_Å3": {"La": 24.9, "Bi": 45.8, "Te": 43.2}}, "structure": {"cell": {"a": 4.607, "c": 44.885}, "sites": [["La", "6c", 0, 0, 0.126], ["La", "6c", 0, 0, 0.3754], ["Bi", "3a", 0, 0, 0], ["Te", "3b", 0, 0, 0.5], ["Te", "6c", 0, 0, 0.2491]], "relaxed_in": "r²SCAN+rVV10", "starting_structure": "a calculated one from the Alexandria database"}, "ground_state": {"method": "r²SCAN+rVV10", "program": "our DFT code", "energy_above_hull_meV_per_atom": 4, "magnetic_order": "none"}, "run_times": {"this_property": ["Our DFT code, r²SCAN+rVV10 single point with Bader charges (8 atoms, 432 k-points): 94 s on 4 vCPUs (Intel Xeon)."]}}